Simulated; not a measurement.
{"formula": "Sr2AlSbTe5", "space_group": "Cmc2_1", "property": "effective masses", "method": {"name": "r²SCAN+rVV10 without spin–orbit coupling or phonons, as the bare bands' conductivity masses, averaged over each edge's carriers at 300 K", "program": "The DFT code and BoltzTraP2 26.3.1", "known_error": "In our tests against HSE06 with spin–orbit coupling, r²SCAN's mean masses were 8% off for the electrons of 12 semiconductors and 13% off for the holes of nine, which were mostly too light."}, "notes": ["A carrier's mass is the harmonic mean over directions.", "The distance to the next band is the least at one k-point, among the states within 0.1 eV of the edge.", "Spin–orbit coupling on its heavy atoms can change the masses markedly.", "Coordinates of k are in the reciprocal axes of the conventional cell.", "The remaining notes are on the crystal's structure and ground state.", "The gap in r²SCAN+rVV10 is typically 20 to 30% too narrow, by our tests."], "caution": "Some of these results are doubtful; see the notes after them.", "values": {"electron_mass_mₑ": 0.43, "electron_masses_by_direction_mₑ": {"along a": 0.17, "along c": 1.3, "along b": 3.0}, "electron_density_of_states_mass_mₑ": 0.88, "effective_density_of_conduction_states_at_300_K_per_cm3": 2.1e+19, "conduction_bottom_at": "Γ", "distance_to_the_next_conduction_band_eV": 0.0, "hole_mass_mₑ": 0.43, "hole_masses_by_direction_mₑ": {"along a": 0.29, "along c": 0.39, "along b": 1.1}, "hole_density_of_states_mass_mₑ": 0.72, "effective_density_of_valence_states_at_300_K_per_cm3": 1.5e+19, "valence_top_at": "near k = (0.22, 1, 0)", "distance_to_the_next_valence_band_eV": 0.32}, "structure": {"cell": {"a": 4.372, "b": 19.714, "c": 13.8}, "sites": [["Sr", "4a", 0, 0.1125, 0], ["Sr", "4a", 0, 0.1264, 0.3609], ["Al", "4a", 0, 0.4395, 0.2542], ["Sb", "4a", 0, 0.2086, 0.656], ["Te", "4a", 0, 0.0403, 0.646], ["Te", "4a", 0, 0.2843, 0.0069], ["Te", "4a", 0, 0.3129, 0.3184], ["Te", "4a", 0, 0.3545, 0.6786], ["Te", "4a", 0, 0.4952, 0.9157]], "relaxed_in": "r²SCAN+rVV10", "starting_structure": "a calculated one from the Alexandria database"}, "ground_state": {"method": "r²SCAN+rVV10", "program": "dft", "energy_above_hull_meV_per_atom": 20, "magnetic_order": "none"}, "notes_on_the_results": {"notes": ["With spin–orbit coupling the conduction bottom is at a point near k = (0, 0.83, 0.4), so the electrons' masses may differ from these."]}, "run_times": {"this_property": ["r²SCAN+rVV10 single point with band energies, 6 runs (18 atoms, 20 k-points): from 19 s (bands at 28 k-points) to 2.4 min (bands at 320 k-points) on 16 vCPUs (AMD EPYC), summing to 8.8 min.", "r²SCAN+rVV10 single point with band energies (18 atoms, 20 k-points, bands at 1 k-point): 18 s on 4 vCPUs (AMD EPYC).", "BoltzTraP2, band interpolation and Boltzmann transport (18 atoms, 6 bands, 630 irreducible k-points): 14 s on 4 vCPUs (AMD EPYC).", "Together these used 2.4 vCPU-hours."]}}